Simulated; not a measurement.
{"formula": "Zr2IrPtCu2Al2", "space_group": "P-4m2", "property": "relaxed structure and formation energy", "method": {"name": "r²SCAN", "program": "dft", "known_error": "On alloys and other crystals with few anions or none in our tests, it missed measured formation enthalpies by 0.05 eV per atom and volumes by 1.5% on average. Its competing phases and elements may have used any of our builds. Put on one zero, their energies agreed within 0.13 meV per atom in nine of ten, but about one magnetic run in fifty ended in another state."}, "notes": ["A learned potential took the relaxation's first steps, and DFT finished it. No distortion of lower symmetry was looked for, except any that an order of spins or orbitals brings, so the crystal may be unstable against one.", "The values with spin–orbit coupling rest on a further run, with no atom moved. All the others leave it out.", "The hull is built from a list of measured and predicted phases of these elements, in the same method. Most of those were relaxed by a learned potential and then loosely by DFT, which in a few left the potential's cell as it was.", "In our tests the cohesive energies of 22 transition metals missed by 0.4 eV per atom on average, and a compound carries its elements' errors in proportion.", "The states at the Fermi level are averaged over about 0.1 eV.", "A label such as Cu1 counts that element's sites, in the structure's order.", "Our list of phases has no other structure of this formula, so none was compared."], "values": {"formation_energy_eV_per_atom": -0.75, "energy_above_hull_meV_per_atom": 67, "cohesive_energy_eV_per_atom": 5.65, "band_gap_eV": 0.0, "states_at_fermi_level_per_eV_per_atom": 0.54, "unenhanced_sommerfeld_coefficient_mJ_per_K2_per_mol_of_atoms": 1.27, "density_g_per_cm3": 9.91, "volume_Å3_per_atom": 15.72, "magnetic_order": "none", "formation_energy_with_spin_orbit_eV_per_atom": -0.745, "band_gap_with_spin_orbit_eV": 0.0, "states_at_fermi_level_with_spin_orbit_per_eV_per_atom": 0.55, "dimensions_of_bonding": 3, "is_polar": false, "nearest_neighbours_Å": {"Cu–Al": 2.72, "Ir–Al": 2.72, "Zr–Cu": 2.73, "Zr–Ir": 2.73, "Zr–Pt": 2.74}, "neighbours": {"Zr": "2 Ir at 2.73 Å, 4 Cu (2 at 2.73 and 2 at 2.74 Å), 2 Pt at 2.74 Å and 6 Al (1 at 3.11, 4 at 3.16 and 1 at 3.19 Å)", "Ir": "4 Al at 2.72 Å, 4 Zr at 2.73 Å and 6 Cu (2 at 3.15 and 4 at 3.16 Å)", "Pt": "4 Zr at 2.74 Å, 4 Al at 2.75 Å and 6 Cu (2 at 3.15 and 4 at 3.16 Å)", "Cu1": "4 Al at 2.72 Å, 4 Zr at 2.73 Å, 2 Pt at 3.15 Å and 4 Ir at 3.16 Å", "Cu2": "4 Zr at 2.74 Å, 4 Al at 2.75 Å, 2 Ir at 3.15 Å and 4 Pt at 3.16 Å", "Al": "2 Ir at 2.72 Å, 4 Cu (2 at 2.72 and 2 at 2.75 Å), 2 Pt at 2.75 Å and 6 Zr (1 at 3.11, 4 at 3.16 and 1 at 3.19 Å)"}, "lowest_mixture_of_other_formulas": [{"formula": "Zr3IrPt2Al3", "space_group": "P-62m", "share_of_atoms": 0.45, "formation_energy_eV_per_atom": -1.11, "structure_is_from": "OQMD"}, {"formula": "Zr6Ir5Al7", "space_group": "P6_3/mcm", "share_of_atoms": 0.225, "formation_energy_eV_per_atom": -1.01, "structure_is_by_analogy": true}, {"formula": "ZrPtCu4", "space_group": "F-43m", "share_of_atoms": 0.15, "formation_energy_eV_per_atom": -0.433, "structure_is_from": "Alexandria"}, {"formula": "Cu", "share_of_atoms": 0.15}, {"formula": "IrAl", "space_group": "Pm-3m", "share_of_atoms": 0.025, "formation_energy_eV_per_atom": -1.037, "structure_is_from": "the Materials Project"}], "energy_above_that_mixture_meV_per_atom": 67}, "structure": {"cell": {"a": 4.466, "c": 6.305}, "sites": [["Zr", "2g", 0, 0.5, 0.2479], ["Ir", "1a", 0, 0, 0], ["Pt", "1c", 0.5, 0.5, 0.5], ["Cu", "1b", 0.5, 0.5, 0], ["Cu", "1d", 0, 0, 0.5], ["Al", "2g", 0, 0.5, 0.7546]], "relaxed_in": "r²SCAN", "before_relaxation": {"source": "a calculated one from the Open Quantum Materials Database", "space_group": "P-4m2", "cell": {"a": 4.49, "c": 6.35}, "sites": [["Zr", "2g", 0, 0.5, 0.2467], ["Ir", "1a", 0, 0, 0], ["Pt", "1c", 0.5, 0.5, 0.5], ["Cu", "1b", 0.5, 0.5, 0], ["Cu", "1d", 0, 0, 0.5], ["Al", "2g", 0, 0.5, 0.7522]]}}, "notes_on_the_results": {"notes": ["The formation energy is relative to ω-Zr (lower in r²SCAN than its usual form), fcc Ir, fcc Pt, fcc Cu and fcc Al.", "No lower state came from starting with parallel or opposed spins."]}, "run_times": {"relaxation_and_ground_state": ["The learned potential PET-MAD, first guess at the structure, which DFT may not use (8 atoms): 19 s on 4 vCPUs (AMD EPYC).", "r²SCAN single point, 9 runs: from 6 s (8 atoms, 256 k-points, light settings) to 31 s (8 atoms, 256 k-points, spin-polarised, light settings) on 4 vCPUs, summing to 2.3 min.", "r²SCAN single point, 2 runs (16 atoms, 128 k-points, spin-polarised, light settings): 20 to 24 s each on 16 vCPUs (Intel Xeon).", "r²SCAN relaxation (8 atoms, 294 k-points, 5 steps): 13 s on 4 vCPUs (AMD EPYC).", "r²SCAN single point with band energies (8 atoms, 392 k-points, bands at 186 k-points): 12 s on 4 vCPUs (AMD EPYC).", "r²SCAN single point with density of states (8 atoms, 245 k-points, 1,960-point k-mesh for the density of states): 11 s on 4 vCPUs (AMD EPYC).", "r²SCAN+SOC single point with density of states (8 atoms, 245 k-points, 1,960-point k-mesh for the density of states): 28 s on 16 vCPUs (AMD EPYC).", "Together these used 32 vCPU-minutes."]}}